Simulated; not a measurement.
{"series": "The Σ49 (853)[-111] symmetric tilt boundary in fcc crystals", "what_changes": "the crystal", "about": "These values are gathered from the members' own records, and the series may have further members that aren't given here. A pair of members is compared in the methods that have both. The methods disagree on it if two put it in opposite orders, each by more than any stated margin, and it's otherwise too close to tell if one is within that margin. Signs are counted likewise. A percentage is null where the mean size is within the margin. Agreement between methods doesn't show that they're right.", "quantities": [{"quantity": "the boundary's energy, in J/m²", "methods_and_checks": ["DFT at 0 K in the DFT code, on the lowest form that a search with potentials found, but for any that was set aside. r²SCAN relaxed it, and PBEsol and RPBE are single points, scaled to their own bulk volumes. The parted faces keep the boundary's repeat, with no larger reconstruction, and may keep part of the boundary. This sort missed its lab check, of clean boundaries in metals. The median of three of our higher-energy boundaries stood for a polycrystal. The energies were measured hot, and ours are at 0 K. Works of separation are unchecked."], "members": [{"member": "Al", "r²SCAN": 0.674, "PBEsol": 0.572, "RPBE": 0.505}, {"member": "Cu", "r²SCAN": 0.967, "PBEsol": 1.01, "RPBE": 0.787}, {"member": "Ir", "r²SCAN": 1.638, "PBEsol": 1.794, "RPBE": 1.506}, {"member": "Rh", "r²SCAN": 1.425, "PBEsol": 1.601, "RPBE": 1.299}], "agreement": {"margin": 0.02, "all methods": {"on_each_member's_sign": {"agree": 4, "disagree": 0}, "on_each_pair's_order": {"agree": 6, "disagree": 0}}, "PBEsol against r²SCAN": {"on_each_member's_sign": {"agree": 4, "disagree": 0}, "on_each_pair's_order": {"agree": 6, "disagree": 0}, "mean_difference": 0.0683, "mean_absolute_difference_as_percent_of_the_mean_size": 10.1, "mean_absolute_difference_in_changes_between_members_as_percent_of_their_mean_size": 28.3}, "RPBE against r²SCAN": {"on_each_member's_sign": {"agree": 4, "disagree": 0}, "on_each_pair's_order": {"agree": 6, "disagree": 0}, "mean_difference": -0.152, "mean_absolute_difference_as_percent_of_the_mean_size": 12.9, "mean_absolute_difference_in_changes_between_members_as_percent_of_their_mean_size": 5.9}}}, {"quantity": "the work of separation, in J/m²", "methods_and_checks": ["DFT at 0 K in the DFT code, on the lowest form that a search with potentials found, but for any that was set aside. r²SCAN relaxed it, and PBEsol and RPBE are single points, scaled to their own bulk volumes. The parted faces keep the boundary's repeat, with no larger reconstruction, and may keep part of the boundary. This sort missed its lab check, of clean boundaries in metals. The median of three of our higher-energy boundaries stood for a polycrystal. The energies were measured hot, and ours are at 0 K. Works of separation are unchecked."], "members": [{"member": "Al", "r²SCAN": 1.54, "PBEsol": 1.72, "RPBE": 1.27}, {"member": "Cu", "r²SCAN": 2.74, "PBEsol": 2.89, "RPBE": 1.9}, {"member": "Ir", "r²SCAN": 4.57, "PBEsol": 4.84, "RPBE": 3.69}, {"member": "Rh", "r²SCAN": 3.92, "PBEsol": 4.22, "RPBE": 3.05}], "agreement": {"margin": 0.04, "all methods": {"on_each_member's_sign": {"agree": 4, "disagree": 0}, "on_each_pair's_order": {"agree": 6, "disagree": 0}}, "PBEsol against r²SCAN": {"on_each_member's_sign": {"agree": 4, "disagree": 0}, "on_each_pair's_order": {"agree": 6, "disagree": 0}, "mean_difference": 0.225, "mean_absolute_difference_as_percent_of_the_mean_size": 7.0, "mean_absolute_difference_in_changes_between_members_as_percent_of_their_mean_size": 5.3}, "RPBE against r²SCAN": {"on_each_member's_sign": {"agree": 4, "disagree": 0}, "on_each_pair's_order": {"agree": 6, "disagree": 0}, "mean_difference": -0.715, "mean_absolute_difference_as_percent_of_the_mean_size": 22.4, "mean_absolute_difference_in_changes_between_members_as_percent_of_their_mean_size": 18.1}}}, {"quantity": "the excess volume, in Å³/Å²", "methods_and_checks": ["DFT at 0 K in the DFT code, on the lowest form that a search with potentials found, but for any that was set aside. r²SCAN relaxed it, and PBEsol and RPBE are single points, scaled to their own bulk volumes. The parted faces keep the boundary's repeat, with no larger reconstruction, and may keep part of the boundary. This sort missed its lab check, of clean boundaries in metals. The median of three of our higher-energy boundaries stood for a polycrystal. The energies were measured hot, and ours are at 0 K. Works of separation are unchecked."], "members": [{"member": "Al", "r²SCAN": 0.42}, {"member": "Cu", "r²SCAN": 0.26}, {"member": "Ir", "r²SCAN": 0.3}, {"member": "Rh", "r²SCAN": 0.27}]}]}